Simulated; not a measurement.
{"formula": "CaFeZnP", "space_group": "P4/nmm", "property": "magnetocrystalline anisotropy and orbital moments", "method": {"name": "r²SCAN with spin–orbit coupling, in the projected form, by second variation, summed by tetrahedra", "program": "dft", "known_error": "On 20 ferromagnetic metals in our tests, given their measured structures and orders, it had the measured easy direction for 16 and the anisotropy constant within a factor of two for 10, but another order can reverse its sign. r²SCAN has no unique form for spins that can tilt. On 60 random magnets with small cells, in the DFT code but with smearing, older PAW data and coarser k-meshes, the spin–orbit part in its multicollinear form, which we trust less, differed from the projected form's by a median of 21%, and had the other sign for 6. In the projected form, second variation came within 10% of self-consistent runs for 56 of the 58 of those that had both."}, "notes": ["In the calculated order, spins are opposed in half of the Fe–Fe pairs at 2.63 Å and in all at 3.73 Å. The real crystal's pattern can be another.", "The anisotropy is for 0 K, and includes the dipolar energy. We haven't tested the orbital moments against measurements.", "The remaining notes are on the crystal's structure and ground state.", "r²SCAN puts the magnetic metals Cr, Fe and Co too low in energy beside many of their compounds, so one that has been made can seem unstable, most of all where that element is among its competing phases.", "In square sheets of Fe in tetrahedra, r²SCAN gives moments that are too large, and often a gap. Real crystals with such sheets are mostly metals, with smaller moments or, as in FeSe and LiFeAs, no magnetic order.", "r²SCAN can give a metal moments that are too large, or that the real one lacks, and can choose the wrong order."], "caution": "The crystal's structure or ground state is in some doubt; see the notes after the results.", "values": {"anisotropy_constant_MJ_per_m3": 0.28, "anisotropy_energy_meV_per_magnetic_atom": 0.13, "easy_axis": "[1 −1 0]", "hard_axis": "[110]", "direction_is_clear_of_the_k_point_error": true, "orbital_moments_μB": {"spins along [1 −1 0]": {"Fe": 0.055}, "spins along c": {"Fe": 0.047}}}, "structure": {"origin_choice": 2, "cell": {"a": 3.725, "c": 10.863}, "sites": [["Ca", "2c", 0.25, 0.25, 0.2467], ["Fe", "2a", 0.75, 0.25, 0], ["Zn", "2b", 0.75, 0.25, 0.5], ["P", "2c", 0.25, 0.25, 0.8778]], "relaxed_in": "r²SCAN", "starting_structure": "a calculated one from the Alexandria database"}, "ground_state": {"method": "r²SCAN", "program": "dft", "energy_above_hull_meV_per_atom": 192, "magnetic_order": "antiferromagnetic"}, "notes_on_the_results": {"notes": ["Spin–orbit coupling is added to the collinear state by second variation. In r²SCAN the spin moments within atomic spheres are Fe ±2.30 μB.", "The easiest direction is [1 −1 0]. Spins along c cost 0.132 meV per magnetic atom more, and along [110], the hardest, 0.177. The barrier between the first two is K = 0.281 MJ/m³, to within about 0.005 from the k-points and how they are summed. The order has less symmetry than the crystal, and these directions are for one of its domains.", "In meV per magnetic atom, the energy along c less that along [1 −1 0] is made of +0.095 from spin–orbit coupling in second variation with smearing, +0.005 from removing the smearing and +0.033 from the dipolar fields between the atoms (without a sample's shape). Half the change in each element's spin–orbit energy is Ca +0.001, Fe +0.079, Zn +0.000, P +0.014. That splits what two elements cause together equally between them, and would add up to the first part if second order were exact.", "Orbital moments are means over a site's atoms, projected on orthogonalised (Löwdin) atomic orbitals, in second variation, and positive where parallel to the atom's spin.", "The dipolar part is summed over the spin density of the run without spin–orbit coupling. It leaves out each atom's field on itself, taking an atom to be all the points that lie nearest to it. With touching spheres as the atoms, it would be +0.032 meV per magnetic atom, in place of +0.033.", "In its projected form, r²SCAN sees the spin density only along the direction that is being tested, so a tilt of the spins away from that direction has no exchange field.", "The finest k-mesh has 1,024 points. The directions' energies are summed on it by tetrahedra, which have no smearing but converge more slowly with the k-mesh. The density, the spin and orbital moments and the elements' shares have a Gaussian smearing of 0.1 eV. The PAW data and the cutoff, of 561 eV, are the defaults of the DFT code.", "The remaining notes are on the crystal's structure and ground state.", "In its magnetic order, a distortion strains the crystal by up to 1.2%, which is averaged out in the structure that is given."]}, "run_times": {"this_property": ["r²SCAN single point (16 atoms, 128 k-points, spin-polarised): 19 s on 8 vCPUs (Intel Xeon).", "NumPy and SciPy, dipolar sum over the spin density: 4 s on 8 vCPUs (Intel Xeon).", "r²SCAN single point with force-theorem magnetic anisotropy, continued from the converged state, 2 runs (16 atoms, 128 k-points, spin-polarised): 62 s and 3.7 min (1,024-point k-mesh for the non-self-consistent bands) on 8 vCPUs (Intel Xeon).", "Together these used 41 vCPU-minutes."]}}